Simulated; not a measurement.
{"material": "amorphous Zn₅₅Sn₂₁Ga₁₃Al₁₁ oxide", "nominal_atomic_percent": {"Al": 4.72, "Ga": 5.58, "O": 57.08, "Sn": 9.01, "Zn": 23.61}, "how_its_cells_were_made": "The learned potential PET-MAD-S 1.6 cooled 6 melts of about 99 atoms (starting temperature 3100 to 3500 K) at 69 to 230 K/ps, with its pressure corrected to DFT's, to 45% of their starting temperature, and then to 300 K in a few ps. VASP, in r²SCAN+rVV10 without spin, then relaxed each glass's atoms and volume at 0 K. Springs kept the hot anions from pairing. So fast a quench leaves more disorder than a real glass has, and the composition may really crystallise or unmix.", "cells": 6, "density": {"method": "The volume that VASP's r²SCAN+rVV10 gave after the learned potential's quench.", "known_error": "It was 4% from the measured density (root mean square) in 45 oxide glasses and dense films.", "g_per_cm3": 5.59}, "thermal_conductivity": {"method": "Calculated by the harmonic theory of Allen and Feldman, in r²SCAN+rVV10 without spin, by our plane-wave PAW DFT code. That relaxed each cell's atoms again at its volume, to 0.003 eV/Å, and found its force constants by perturbation theory, at 500 eV and Γ. They were interpolated to 4×4×4 wavevectors, with the long-ranged forces of the Born charges. A mode's diffusivity sums its couplings to the others by the heat flux, and we gave that sum's delta function a Gaussian's standard deviation of 1 to 1.1 meV, which is four spacings of the lower half of the modes. The modes have Bose–Einstein statistics, and the structure is frozen at every temperature. Anharmonicity, the long free paths of sound waves, any electrons' heat and a film's interfaces are left out.", "known_error": "It usually reads low, and it failed its check on films. For about 55 bulk oxide glasses at room temperature, it gave a median 0.8 of the measured value, and 0.65 to 1.1 for eight in ten. About a quarter of those were measured as diffusivities, which we multiplied by our own heat capacities. For 19 oxide and nitride films the median was 0.8 too, but that range was 0.5 to 1.6, and it predicted the changes between one laboratory's films no better than assuming none. In–Zn and In–Ga–Zn oxides read 0.45 to 0.75, and no oxide of Hf or Zr could be checked. Other temperatures are nearly unchecked, and the cold values can be much lower still, as Si₃N₄'s was at 100 K.", "numerical_tests": "In tests on three to fourteen oxide cells each, other k-points, a higher cutoff or HSE06 moved the value at 300 K by under 2%. Twice the atoms moved Al₂O₃'s by 2%, and SiO₂'s by −1 ± 8%. VASP's force constants, with our own sum, agreed within 3% in two cells.", "at_300_k_w_per_m_k": 0.793, "its_standard_error_over_the_cells": 0.01, "by_cell_at_300_k_w_per_m_k": {"1": 0.774, "2": 0.794, "3": 0.802, "4": 0.731, "5": 0.822, "6": 0.833}, "thermal_diffusivity_at_300_k_mm2_per_s": 0.301, "by_temperature_w_per_m_k": {"100 K": 0.443, "150 K": 0.583, "200 K": 0.679, "250 K": 0.746, "300 K": 0.793, "400 K": 0.85, "500 K": 0.881, "600 K": 0.9}}, "minimum_thermal_conductivity": {"method": "Cahill and Pohl's formula, for comparison, with the speeds of sound from Voigt's averages of VASP's r²SCAN+rVV10 elastic constants. For those a learned potential proposed how the ions follow a strain.", "known_error": "For about 75 oxides and nitrides, the value at 300 K was a median 1.0 times the measured one, and 0.7 to 1.6 for eight in ten. Such cells' Young's moduli average about a fifth under the measured ones, so the speeds are probably a tenth low.", "longitudinal_and_transverse_speeds_km_per_s": [5.17, 2.67], "at_300_k_w_per_m_k": 0.99, "at_high_temperature_w_per_m_k": 1.1}, "thermodynamics": {"method": "Our harmonic sums over the same r²SCAN+rVV10 modes of our DFT code, at constant volume.", "known_error": "They weren't checked against measurements. They leave out anharmonicity, expansion, the glass transition and the configurational entropy.", "heat_capacity_j_per_g_k": {"100 K": 0.207, "150 K": 0.302, "200 K": 0.375, "250 K": 0.43, "300 K": 0.471, "400 K": 0.522, "500 K": 0.551, "600 K": 0.569}, "vibrational_entropy_at_300_k_j_per_k_and_mole_of_atoms": 20.9, "zero_point_energy_mev_per_atom": 66.1}, "vibrations": {"method": "Our sums over the same harmonic r²SCAN+rVV10 modes and Allen–Feldman diffusivities of our DFT code, with the cells pooled. A participation ratio is 1 where all atoms share a mode's energy equally.", "known_error": "They weren't checked against measurements. In four cells of various glasses, VASP's wavenumbers agreed within about 5 cm⁻¹ (root mean square). So small a cell describes the lowest band poorly, and overstates a localised mode's participation ratio.", "columns": ["per cent of the modes", "their mean diffusivity in mm²/s", "per cent of the conductivity at 300 K", "their mean participation ratio at Γ", "per cent of the infrared intensity at Γ, by the Born charges of every cell"], "by_wavenumber_per_cm": {"0 to 50": [1.5, 0.876, 5.7, 0.17, 0.2], "50 to 100": [8.7, 0.445, 16.6, 0.28, 1.1], "100 to 150": [11.8, 0.393, 19.6, 0.32, 1.9], "150 to 200": [9.7, 0.364, 14.5, 0.37, 3.6], "200 to 250": [8.5, 0.307, 10.3, 0.4, 4.9], "250 to 300": [7.3, 0.233, 6.5, 0.38, 6.1], "300 to 350": [6.1, 0.193, 4.2, 0.33, 8.3], "350 to 400": [5.9, 0.195, 3.9, 0.26, 9.8], "400 to 450": [6.0, 0.214, 4.0, 0.26, 12.6], "450 to 500": [5.9, 0.238, 4.0, 0.26, 12.2], "500 to 550": [5.8, 0.227, 3.5, 0.24, 8.9], "550 to 600": [5.6, 0.204, 2.7, 0.23, 8.9], "600 to 650": [5.2, 0.182, 2.0, 0.2, 6.3], "650 to 700": [4.7, 0.149, 1.4, 0.15, 5.5], "700 to 750": [3.5, 0.119, 0.7, 0.11, 4.0], "750 to 800": [2.4, 0.09, 0.3, 0.08, 3.4], "800 to 850": [1.0, 0.05, 0.1, 0.03, 1.7], "850 to 900": [0.2, 0.03, 0.0, 0.02, 0.2], "900 to 950": [0.1, 0.009, 0.0, 0.02, 0.3]}}, "dielectric_response": {"method": "Perturbation theory in r²SCAN+rVV10 by our DFT code, on a shifted 2×2×2 mesh, with the ions' part from the harmonic modes at Γ. One soft mode can dominate that part in a cell, so these are medians over every cell.", "known_error": "These weren't themselves checked against measurements. In 356 oxide cells both constants were a median 2% above those of a method in VASP, whose static constant erred by about 25% against measured oxides. That one was 1.6 to 1.8 times too high for five of nine films with much La or Zr, and only 0.4 to 0.6 of the four highest measured constants, those of Nb₂O₅, SrTa₂O₆, LaLuO₃ and a bismuth borate.", "electronic_dielectric_constant": 3.95, "static_dielectric_constant": 13.5, "mean_born_charges_e": {"Al": 2.82, "Ga": 2.95, "O": -2.02, "Sn": 3.91, "Zn": 2.12}}, "notes_on_the_results": {"remarks": ["1 of the 6 melts showed Bragg peaks at first, and ended amorphous only when cooled again, faster."]}, "run_times": ["r²SCAN+rVV10 relaxation, perturbation theory with a field and Allen–Feldman sums in our DFT code, 6 runs (98 to 100 atoms): 394 to 604 s each on 16 vCPUs (AMD EPYC)."]}